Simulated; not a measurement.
{"formula": "V2O3", "space_group": "R-3c", "property": "relaxed structure and ground state", "method": {"name": "r²SCAN+D3", "program": "dft", "in_general": "The crystal is relaxed with density functional theory in a plane-wave PAW code, using r²SCAN+D3, with spin. That is r²SCAN, a meta-GGA functional, with the D3(BJ) correction for dispersion forces. DFT starts from a learned potential's guess (PET-MAD or PET-OMat) where that lies near the starting structure, and from the starting structure too where the guess goes far. A few collinear magnetic orders are tried wherever a moment survives, and the relaxation keeps the starting symmetry unless such an order lowers it. All this is at 0 K, for perfectly ordered crystals, without zero-point energy, spin–orbit coupling or a Hubbard U. D3 adds an attraction between pairs of atoms, whose strength goes by their elements and their numbers of neighbours. It is used with Becke–Johnson damping and without its three-body term. D4 has one, but its pair terms differ too, since they depend on charges and have other fitted numbers. In the binding between layers, chains or molecules, that difference outweighed the triples in about half of 38 crystals that we compared. For some elements the pairs' strength can change abruptly with the number of neighbours, which put steps of up to 75 meV per atom in the energies of their measured crystals as we scaled the cells. Such steps turned up with Cr, Mn, Fe, Co, Ni, Ge, Mo, Tc, Ru, Pd, In, Sn, W, Re, Tl and Pb, though seldom with some of them.", "caveats": ["In our tests, without D3, r²SCAN made most magnetic metals' net moments too large, a few by over half. A weak moment can be several times too large, and even a large one may not be real.", "The ground state's runs didn't search the filling of the open d or f shell, so a state of lower energy, perhaps with a gap, may have been missed."]}, "notes": ["In our tests, without D3, r²SCAN made most magnetic metals' net moments too large, a few by over half. A weak moment can be several times too large, and even a large one may not be real."], "caution": "Some of these results are doubtful; see the notes after them.", "structure": {"cell": {"a": 4.937, "c": 13.928}, "sites": [["V", "12c", 0, 0, 0.1542], ["O", "18e", 0.3133, 0, 0.25]], "relaxed_in": "r²SCAN+D3", "starting_structure": "a measured one from the Crystallography Open Database", "before_relaxation": {"space_group": "R-3c", "cell": {"a": 4.942, "c": 14.016}, "sites": [["V", "12c", 0, 0, 0.1533], ["O", "18e", 0.3198, 0, 0.25]]}}, "values": {"volume_Å3_per_atom": 9.8, "density_g_per_cm3": 5.08, "formation_energy_eV_per_atom": -2.656, "band_gap_eV": 0.0, "magnetic_order": "antiferromagnetic", "net_spin_moment_μB_per_formula_unit": 0.0, "largest_atomic_spin_moment_μB": 1.36}, "measured": ["Measured at an unlisted temperature: a = 4.942 Å and c = 14.016 Å (Rozier et al., Zeitschrift für anorganische und allgemeine Chemie 628, 1236, 2002; COD 1532124). The relaxed volume is 0.8% smaller. In the measured cell, the relaxed fractional coordinates put every atom within 0.04 Å of its measured place."], "notes_on_the_results": {"notes": ["Relaxed V₂O₃: space group R-3c, 10 atoms in the primitive cell, 9.80 Å³ per atom, 5.08 g/cm³", "Neighbours: V has 6 O (3 at 1.96 and 3 at 2.04 Å) [VO₆ octahedron, angles 82 to 97°]. O has 4 V (2 at 1.96 and 2 at 2.04 Å). The shortest V–V distance is 2.67 Å.", "Formation energy: −2.656 eV per atom, from bcc V (space group Im-3m) and O₂ molecules.", "Magnetism: undecided, since the states that were compared may fill their orbitals differently. The results here are for the one that ends lowest, which is antiferromagnetic, with no net moment. Spins are parallel out to 2.67 Å, and opposed in 2/3 of the V–V pairs at 2.87 Å and in 2/3 at 3.47 Å. The spins form alternating (110) layers, 2.5 Å apart. The moments within atomic spheres, whose radii are about 0.4 of each atom's shortest bond and so grow with it, are V ±1.36 μB.", "This is the lowest state found from 13 collinear starts. On the structure relaxed from parallel spins, rougher runs with fewer k-points give the states these energies in meV per V, by the share of V–V pairs that are opposed: none at 2.72 Å, 1/3 at 2.89 Å and 1/3 at 3.69 Å, −10.4; this order (none at 2.72 Å, 2/3 at 2.89 Å and 2/3 at 3.69 Å), −2.6; all at 2.72 Å, 1/3 at 2.89 Å and 2/3 at 3.69 Å, −0.9; all at 2.72 Å, 2/3 at 2.89 Å and 1/3 at 3.69 Å, −0.1; parallel, 0. With each relaxed and with the full k-points, this state lies 27 meV per V below parallel spins. The order that is lowest in the list ends 8.6 meV per V above this one. The list leaves out further states, from +17.4 up.", "This order drops a symmetry axis through the V ions, whose partly filled d level can then take a filling of its orbitals that parallel spins may have missed. So its difference from parallel spins may not be a coupling of the spins and isn't counted as one, and the order is in doubt.", "This order strains the crystal by up to 1.5% and shifts atoms by up to 0.04 Å, which is averaged out in the structure above. Before that averaging, V has 6 O at 1.94 to 2.07 Å.", "Band gap (r²SCAN+D3): none, so it is a metal. The density of states at the Fermi level, averaged over about 0.1 eV, is 0.47 per eV per atom."], "on_the_method": {"caveats": ["This order drops a symmetry axis through the V ions, whose partly filled d level can then take a filling of its orbitals that parallel spins may have missed. So its difference from parallel spins may not be a coupling of the spins and isn't counted as one, and the order is in doubt."]}}, "run_times": {"this_calculation": ["r²SCAN+D3 single point, 8 runs: from 3 s (10 atoms, 6×6×6 k-mesh, light settings) to 41 s (10 atoms, 6×6×6 k-mesh, spin-polarised, light settings) on 4 vCPUs, summing to 2.3 min.", "r²SCAN+D3 single point, 12 runs (spin-polarised): from 8 s (20 atoms, 108 k-points, light settings) to 1.7 min (20 atoms, 512 k-points) on 16 vCPUs, summing to 8.1 min.", "r²SCAN+D3 relaxation, 6 runs (spin-polarised): from 48 s (20 atoms, 242 k-points, 6 steps) to 3.8 min (20 atoms, 200 k-points, 12 steps) on 16 vCPUs, summing to 12 min.", "r²SCAN+D3 single point with band energies (20 atoms, 512 k-points, bands at 324 k-points, spin-polarised): 2.5 min on 16 vCPUs (AMD EPYC).", "s-dftd3, D3 dispersion energies at several volumes (10 atoms): 1 s on 4 vCPUs (Intel Xeon).", "Together these used 6.0 vCPU-hours."]}}